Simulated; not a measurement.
{"formula": "Ni9PdSb2", "space_group": "P4/mmm", "property": "orbital make-up of the electronic states", "method": {"name": "r²SCAN, with Löwdin's projections of the states", "program": "our DFT code", "known_error": "In our tests on 61 crystals, our DFT code and VASP agreed within 0.05 eV on a centre and 1 point on a share nine times in ten, but another choice of orbitals often changes a share by 10 to 60% of itself, and typically moves a centre by 0.1 eV, or by 0.3 for an early metal's d and 0.7 for a metal's p."}, "notes": ["Our DFT code projects the states on free atoms' orbitals, made orthogonal by Löwdin's method, and our own script averages over energy, so counts and shares are approximate.", "A shell's centre is the mean energy of the middle 80% of its filled states, over all its element's atoms, and its marks are the means around their 10% and 90% points. Its count includes its share of the bonds, so a formally empty shell has one too.", "Energies are from the Fermi level, and states are counted down to −12 eV, or −17 for Sb 5s and Sb 5p. A shell may have gaps between its marks, so its centre is a mean and needn't be a level. Weight in a distant band can pull a mark far out, and the centre too.", "Densities of states are of both spins, and are converged to about 5%, except beside narrow peaks and in dips. Those at the Fermi level are averaged over about 0.1 eV, so beside a steep edge they take in its tail.", "The rest of the states lies in shells that aren't named, such as most elements' outer s, or in no orbital, as between the atoms. Most metals' empty p shells aren't projected on, so their neighbours' counts and shares take in part of that weight.", "These states are calculated without spin–orbit coupling, which would split Sb 5p.", "The remaining notes are on the crystal's structure and ground state.", "r²SCAN can give a metal moments that are too large, or that the real one lacks, and can choose the wrong order."], "structure": {"cell": {"a": 3.669, "c": 10.962}, "sites": [["Ni", "1a", 0, 0, 0], ["Ni", "2e", 0, 0.5, 0.5], ["Ni", "2g", 0, 0, 0.3351], ["Ni", "4i", 0, 0.5, 0.1621], ["Pd", "1c", 0.5, 0.5, 0], ["Sb", "2h", 0.5, 0.5, 0.3273]], "relaxed_in": "r²SCAN", "starting_structure": "a calculated one from the Alexandria database"}, "values": {"filled_shells": {"Ni 3d": {"electrons_per_atom": 8.9, "centre_eV": -1.93, "lower_mark_eV": -3.8, "upper_mark_eV": -0.6}, "Pd 4d": {"electrons_per_atom": 9.4, "centre_eV": -3.39, "lower_mark_eV": -5.0, "upper_mark_eV": -0.8}, "Sb 5s": {"electrons_per_atom": 1.6, "centre_eV": -10.96, "lower_mark_eV": -12.6, "upper_mark_eV": -4.6}, "Sb 5p": {"electrons_per_atom": 3.6, "centre_eV": -5.35, "lower_mark_eV": -7.5, "upper_mark_eV": -2.3}}, "states_at_the_fermi_level_per_eV_per_atom": 0.79, "mean_states_per_eV_per_atom_in_ranges_from_the_fermi_level": {"−1.5 to 0 eV": 2.04, "−0.3 to 0 eV": 1.12, "0 to 0.3 eV": 0.75, "0 to 1.5 eV": 0.5}, "shares_at_the_fermi_level_percent": {"Ni 3d": 80, "Pd 4d": 9, "Sb 5p": 4, "Sb 5s": 1, "the rest": 6}, "states_at_the_fermi_level_per_eV_per_atom_of_its_element": {"Ni 3d": 0.84, "Pd 4d": 0.82, "Sb 5s": 0.058, "Sb 5p": 0.17}}, "ground_state": {"method": "r²SCAN", "program": "our DFT code", "energy_above_hull_meV_per_atom": 86, "magnetic_order": "ferromagnetic"}, "notes_on_the_results": {"notes": ["Within 1.5 eV of the Fermi level the density of states, per eV and atom and averaged over about 0.1 eV, is highest (3.28) at −1.40 eV. It stays above half of that from −1.88 to −0.73 eV, which reaches beyond those 1.5 eV. Within 1.5 eV of the Fermi level it is lowest (0.31) at +1.20 eV."]}, "run_times": {"this_property": ["Our DFT code, r²SCAN single point with density of states (12 atoms, 400 k-points, 1,944-point k-mesh for the density of states, spin-polarised): 2.6 min on 16 vCPUs (Intel Xeon)."]}}